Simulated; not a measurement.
{"formula": "Nb2PtAu", "space_group": "I4/mmm", "property": "electric field gradients and quadrupole couplings", "method": {"name": "r²SCAN", "program": "dft", "known_error": "These runs use's own PAW data, which differ from the ground state's."}, "notes": ["The gradients are for atoms at rest. Vzz is the tensor's principal value of largest size. A coupling is the size of eQVzz/h, for the isotope's tabulated quadrupole moment Q (Stone, IAEA, INDC(NDS)-0833, 2021).", "Spin–orbit coupling is left out, which can move the gradients at and beside Pt and Au. In our tests it moved some heavy elements' by next to nothing, and Bi's in Bi₂Se₃ by over half.", "We haven't compared a gradient at Pt with measurement, so the known error doesn't cover it."], "caution": "Some of these results are doubtful; see the notes after them.", "structure": {"cell": {"a": 3.999, "c": 8.361}, "sites": [["Nb", "4d", 0, 0.5, 0.25], ["Pt", "2a", 0, 0, 0], ["Au", "2b", 0, 0, 0.5]], "relaxed_in": "r²SCAN", "starting_structure": "a calculated one from the Alexandria database"}, "values": {"sites": {"Nb": {"Vzz_1e21_V_per_m2": 2.19, "asymmetry": 0.0, "isotope": "93Nb", "quadrupole_coupling_size_MHz": 16.9, "highest_NQR_line_MHz": 2.82}, "Pt": {"Vzz_1e21_V_per_m2": -16.9, "asymmetry": 0.0}, "Au": {"Vzz_1e21_V_per_m2": -13.2, "asymmetry": 0.0, "Vzz_axis": "along c", "isotope": "197Au", "quadrupole_coupling_size_MHz": 175, "highest_NQR_line_MHz": 87.3}}}, "ground_state": {"method": "r²SCAN", "program": "dft", "energy_above_hull_meV_per_atom": 56, "magnetic_order": "none"}, "notes_on_the_results": {"notes": ["By Löwdin's projections in the DFT code, Au's d orbitals hold 9.48 electrons, and dxy + dx²−y² − (dxz + dyz)/2 − dz² is +0.04, with z along the axis of Vzz. These counts move charge from anions to cations, so they compare only between sites with like neighbours, and to about 0.03 electron. A positive imbalance makes Vzz more positive, but uneven p orbitals, which aren't counted, often outweigh it.", "The gradient at Pt is what is left of large parts that cancel.", "The gradient at Au is less sure than the known error says. Those of linear gold(I) were 11 to 38% too small, and those of square-planar gold(III) up to 1.9 mm/s off, most of all where the measured one is near zero.", "At Nb and Pt, a coarser mesh of k-points may change the gradient by up to a quarter, or by 0.04 × 10²¹ V/m² where it is small."]}, "run_times": {"this_property": ["r²SCAN single point with electric field gradients (4 atoms, 16,000 k-points): 60 s on 4 vCPUs (Intel Xeon).", "r²SCAN single point with electric field gradients on a coarser k-mesh as a check (4 atoms, 6,615 k-points): 36 s on 4 vCPUs (Intel Xeon).", "r²SCAN single point (4 atoms, 3,200 k-points): 47 s on 4 vCPUs (Intel Xeon).", "Together these used 9.5 vCPU-minutes."]}}